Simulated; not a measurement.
{"series": "cyclo[C(CH)CHCHCHCH]*, on the clean faces of conductors", "what_changes": "the face", "about": "These values are gathered from the members' own records, and the series may have further members that aren't given here. A pair of members is compared in the methods that have both. The methods disagree on it if two put it in opposite orders, each by more than any stated margin, and it's otherwise too close to tell if one is within that margin. Signs are counted likewise. A percentage is null where the mean size is within the margin. Agreement between methods doesn't show that they're right.", "quantities": [{"quantity": "the energy of 6 CH4(g) → cyclo[C(CH)CHCHCHCH]* + 9.5 H2(g), in eV", "methods_and_checks": ["Plane-wave PAW DFT. rev-vdW-DF2 made the structures and vibrations, from starts that learned potentials proposed, and r²SCAN+rVV10, optB88-vdW and RPBE are single points on those structures. optB88-vdW is close kin to rev-vdW-DF2, so their agreement shows little, and RPBE has no dispersion, so it binds large fragments too weakly. A star marks what is adsorbed. Each fragment is alone in its cell on a clean face, where a film that grows is crowded and rough. Energies are electronic, with no zero-point energy unless they say so. Against 9 binding energies of H, O and small molecules on Ru, Rh and Ir, derived from measurements, the mean absolute error was 0.33 eV (29% of the mean size) in rev-vdW-DF2, 0.49 (43%) in r²SCAN+rVV10, 0.33 (29%) in optB88-vdW and 0.29 (25%) in RPBE. In rev-vdW-DF2, all of them were too strong. RPBE's error is mostly that of NH₃ and two alkanes, which it binds too weakly or not at all. In rev-vdW-DF2, 7 differences between them of over 0.2 eV (0.61 on average) were 25% off, and 100% had the right sign. So rev-vdW-DF2 missed our pass mark (0.2 eV and 25%, with differences under 50% off and 85% right in sign). Trends between faces are barely tested. No measured case had a halogen, a precursor or a large ligand, or was on Mo or a compound."], "members": [{"member": "HfN(100)", "rev-vdW-DF2": 5.82, "r²SCAN+rVV10": 6.14, "optB88-vdW": 5.55, "RPBE": 7.59}, {"member": "HfSi(210)", "rev-vdW-DF2": 6.01, "r²SCAN+rVV10": 6.91, "optB88-vdW": 6.01, "RPBE": 8.0}, {"member": "Ir(100)", "rev-vdW-DF2": 4.24, "r²SCAN+rVV10": 4.78, "optB88-vdW": 4.45, "RPBE": 6.55}, {"member": "Ir(111)", "rev-vdW-DF2": 5.2, "r²SCAN+rVV10": 5.7, "optB88-vdW": 5.41, "RPBE": 7.53}, {"member": "Ir(211)", "rev-vdW-DF2": 4.7, "r²SCAN+rVV10": 5.21, "optB88-vdW": 4.87, "RPBE": 6.91}, {"member": "PtSi(011)", "rev-vdW-DF2": 6.25, "r²SCAN+rVV10": 6.91, "optB88-vdW": 6.21, "RPBE": 7.8}, {"member": "Rh(100)", "rev-vdW-DF2": 4.59, "r²SCAN+rVV10": 5.13, "optB88-vdW": 4.74, "RPBE": 6.93}, {"member": "Rh(111)", "rev-vdW-DF2": 5.14, "r²SCAN+rVV10": 5.71, "optB88-vdW": 5.29, "RPBE": 7.48}, {"member": "Rh(211)", "rev-vdW-DF2": 5.0, "r²SCAN+rVV10": 5.56, "optB88-vdW": 5.16, "RPBE": 7.29}, {"member": "δ-Ni₂Si(100)", "rev-vdW-DF2": 6.05, "r²SCAN+rVV10": 6.72, "optB88-vdW": 6.1, "RPBE": 7.95}], "agreement": {"margin": 0.05, "all methods but RPBE": {"on_each_member's_sign": {"agree": 10, "disagree": 0}, "on_each_pair's_order": {"agree": 42, "disagree": 1, "too_close_to_tell": 2}}, "all methods": {"on_each_member's_sign": {"agree": 10, "disagree": 0}, "on_each_pair's_order": {"agree": 40, "disagree": 3, "too_close_to_tell": 2}}, "r²SCAN+rVV10 against rev-vdW-DF2": {"on_each_member's_sign": {"agree": 10, "disagree": 0}, "on_each_pair's_order": {"agree": 42, "disagree": 0, "too_close_to_tell": 3}, "mean_difference": 0.577, "mean_absolute_difference_as_percent_of_the_mean_size": 10.9, "mean_absolute_difference_in_changes_between_members_as_percent_of_their_mean_size": 19.4}, "optB88-vdW against rev-vdW-DF2": {"on_each_member's_sign": {"agree": 10, "disagree": 0}, "on_each_pair's_order": {"agree": 44, "disagree": 0, "too_close_to_tell": 1}, "mean_difference": 0.079, "mean_absolute_difference_as_percent_of_the_mean_size": 2.7, "mean_absolute_difference_in_changes_between_members_as_percent_of_their_mean_size": 19.4}, "RPBE against rev-vdW-DF2": {"on_each_member's_sign": {"agree": 10, "disagree": 0}, "on_each_pair's_order": {"agree": 40, "disagree": 2, "too_close_to_tell": 3}, "mean_difference": 2.1, "mean_absolute_difference_as_percent_of_the_mean_size": 39.7, "mean_absolute_difference_in_changes_between_members_as_percent_of_their_mean_size": 38.2}}}]}